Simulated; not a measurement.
{"formula": "Ca8InGa2", "space_group": "C2/m", "property": "orbital make-up of the electronic states", "method": {"name": "r²SCAN, with Löwdin's projections of the states", "program": "our DFT code", "known_error": "In our tests on 61 crystals, our DFT code and VASP agreed within 0.05 eV on a centre and 1 point on a share nine times in ten, but another choice of orbitals often changes a share by 10 to 60% of itself, and typically moves a centre by 0.1 eV, or by 0.3 for an early metal's d and 0.7 for a metal's p."}, "notes": ["Our DFT code projects the states on free atoms' orbitals, made orthogonal by Löwdin's method, and our own script averages over energy, so counts and shares are approximate.", "A shell's centre is the mean energy of the middle 80% of its filled states, over all its element's atoms, and its marks are the means around their 10% and 90% points. Its count includes its share of the bonds, so a formally empty shell has one too.", "Energies are from the Fermi level, and states are counted down to −17 eV. A shell may have gaps between its marks, so its centre is a mean and needn't be a level. Weight in a distant band can pull a mark far out, and the centre too.", "Densities of states are of both spins, and are converged to about 5%, except beside narrow peaks and in dips. Those at the Fermi level are averaged over about 0.1 eV, so beside a steep edge they take in its tail.", "The rest of the states lies in shells that aren't named, such as most elements' outer s, or in no orbital, as between the atoms. Most metals' empty p shells aren't projected on, so their neighbours' counts and shares take in part of that weight.", "The empty d shell of Ca is projected on for the shares, and not for the counts.", "The d shell of Ca is wide enough to take in part of the neighbours' states, so its weight at the Fermi level can be too high.", "These states are calculated without spin–orbit coupling, which would split In 5p."], "caution": "The crystal's structure or ground state is in some doubt; see the notes after the results.", "values": {"filled_shells": {"In 5s": {"electrons_per_atom": 1.6, "centre_eV": -5.37, "lower_mark_eV": -5.8, "upper_mark_eV": -3.1}, "In 5p": {"electrons_per_atom": 3.9, "centre_eV": -1.25, "lower_mark_eV": -2.5, "upper_mark_eV": -0.5}, "Ga 4s": {"electrons_per_atom": 1.6, "centre_eV": -5.89, "lower_mark_eV": -6.3, "upper_mark_eV": -3.7}, "Ga 4p": {"electrons_per_atom": 3.9, "centre_eV": -1.24, "lower_mark_eV": -2.5, "upper_mark_eV": -0.6}}, "states_at_the_fermi_level_per_eV_per_atom": 0.27, "mean_states_per_eV_per_atom_in_ranges_from_the_fermi_level": {"−1.5 to 0 eV": 0.69, "−0.3 to 0 eV": 0.22, "0 to 0.3 eV": 0.41, "0 to 1.5 eV": 0.88}, "shares_at_the_fermi_level_percent": {"Ca 3d": 63, "Ga 4p": 8, "In 5p": 4, "the rest": 25}, "states_at_the_fermi_level_per_eV_per_atom_of_its_element": {"Ca 3d": 0.24, "In 5s": 0.008, "In 5p": 0.13, "Ga 4s": 0.005, "Ga 4p": 0.11}}, "structure": {"cell": {"a": 18.627, "b": 5.333, "c": 7.532, "beta": 111.07}, "sites": [["Ca", "4i", 0.0997, 0, 0.4593], ["Ca", "4i", 0.1726, 0, 0.9598], ["Ca", "4i", 0.3033, 0, 0.6964], ["Ca", "4i", 0.4701, 0, 0.2176], ["In", "2a", 0, 0, 0], ["Ga", "4i", 0.3205, 0, 0.3082]], "relaxed_in": "r²SCAN", "starting_structure": "a calculated one from the Alexandria database"}, "ground_state": {"method": "r²SCAN", "program": "our DFT code", "energy_above_hull_meV_per_atom": 8, "magnetic_order": "ferromagnetic", "kind_of_order_is_decided_in_this_method": false}, "notes_on_the_results": {"notes": ["Within 1.5 eV of the Fermi level the density of states, per eV and atom and averaged over about 0.1 eV, is highest (1.43) at −0.70 eV. It stays above half of that from −1.08 to −0.48 eV. Within 1.5 eV of the Fermi level it is lowest (0.20) at −0.25 eV.", "The remaining notes are on the crystal's structure and ground state.", "The magnetic order is undecided, since no order with opposed spins was tried. DFT often gives a metal weak moments that the real one lacks, so this one's may not be real."]}, "run_times": {"this_property": ["Our DFT code, r²SCAN single point with density of states, 4 runs (11 atoms, 245 k-points, 1,690-point k-mesh for the density of states, spin-polarised): 2.8 to 4.2 min each on 16 vCPUs (AMD EPYC), summing to 15 min.", "Of these, the runs added for the analysis of the shells (methods run: r²SCAN) used 1.9 vCPU-hours.", "Of these, the runs added for the analysis of the Fermi level (methods run: r²SCAN) used 2.0 vCPU-hours.", "A calculation may also rest on runs that weren't added for it."]}}